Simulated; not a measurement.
{"formula": "PrH2", "space_group": "Fm-3m", "property": "relaxed structure and ground state", "method": {"name": "revPBE+D3", "program": "our DFT code", "in_general": "The crystal is relaxed with density functional theory in our DFT code, a plane-wave PAW code, using revPBE+D3, with spin. That is revPBE, a GGA functional, with the D3(BJ) correction for dispersion forces. DFT starts from a learned potential's guess (PET-MAD or PET-OMat) where that lies near the starting structure, and from the starting structure too where the guess goes far. A few collinear magnetic orders are tried wherever a moment survives, and the relaxation keeps the starting symmetry unless such an order lowers it. All this is at 0 K, for perfectly ordered crystals, without zero-point energy, spin–orbit coupling or a Hubbard U.", "caveats": ["Holding 4f in the core can leave false steps in formation energy against La and Lu, which keep it in the valence. We haven't measured them in revPBE+D3. A frozen 4f shell overstates the lanthanides' contraction. In our r²SCAN tests against measured cells, insulators' volumes were typically 2% too large with Pr or Nd and 1 to 2% too small with Dy to Tm, against 0.5% too large with Y, La or Lu.", "Our PAW files hold the 4f electrons of Pr in the core, as those of a trivalent ion, so its 4f moments and levels are left out unless a method treats that shell by name."]}, "notes": ["Pr is calculated as trivalent, with its 4f electrons held in the core, so their moment and levels are left out. Its PAW file is pslibrary's, regenerated by Quantum ESPRESSO 7.5's atomic code with an added f projector that was set by agreement with VASP.", "Holding 4f in the core can leave false steps in formation energy against La and Lu, which keep it in the valence. We haven't measured them in revPBE+D3. A frozen 4f shell overstates the lanthanides' contraction. In our r²SCAN tests against measured cells, insulators' volumes were typically 2% too large with Pr or Nd and 1 to 2% too small with Dy to Tm, against 0.5% too large with Y, La or Lu."], "values": {"volume_Å3_per_atom": 13.81, "density_g_per_cm3": 5.73, "formation_energy_eV_per_atom": -0.639, "band_gap_eV": 0.0, "magnetic_order_without_4f_moments": "none"}, "structure": {"cell": {"a": 5.493}, "sites": [["Pr", "4a", 0, 0, 0], ["H", "8c", 0.25, 0.25, 0.25]], "relaxed_in": "revPBE+D3", "starting_structure": "a measured one, of the deuterated compound, from the Crystallography Open Database", "before_relaxation": {"space_group": "Fm-3m", "cell": {"a": 5.491}, "sites": [["Pr", "4a", 0, 0, 0], ["H", "8c", 0.25, 0.25, 0.25]]}}, "measured": ["Measured at an unlisted temperature: a = 5.491 Å (Arons and Cable, Solid State Communications 55, 835, 1985; COD 1537670). That crystal had deuterium in place of hydrogen. The relaxed volume is 0.1% larger."], "notes_on_the_results": {"notes": ["Relaxed PrH₂: space group Fm-3m, 3 atoms in the primitive cell, 13.81 Å³ per atom, 5.73 g/cm³", "Neighbours: Pr has 8 H at 2.38 Å and 12 Pr at 3.88 Å [PrH₈ cube]. H has 4 Pr at 2.38 Å.", "Formation energy: −0.639 eV per atom, from double hcp Pr (space group P6_3/mmc) and H₂ molecules.", "Magnetism: no moments. No lower state came from starting with parallel spins. Pr's 4f moment is left out, since its 4f electrons are held in the core.", "Band gap (revPBE+D3): none, so it is a metal. The density of states at the Fermi level, averaged over about 0.1 eV, is 0.27 per eV per atom."]}, "run_times": {"this_calculation": ["Our DFT code, revPBE+D3 single point, 4 runs (3 atoms): from 1 s (9×9×9 k-mesh, light settings) to 3 s (9×9×9 k-mesh, spin-polarised, light settings) on 4 vCPUs, summing to 8 s.", "Our DFT code, revPBE+D3 relaxation, 2 runs (3 atoms): 3 s (1,024 k-points, 2 steps) and 7 s (17×17×17 k-mesh, 4 steps) on 4 vCPUs (AMD EPYC).", "Our DFT code, revPBE+D3 single point with band energies (3 atoms, 1,024 k-points, bands at 177 k-points): 3 s on 4 vCPUs (Intel Xeon).", "s-dftd3, D3 dispersion energies at several volumes (3 atoms): 2 s on 4 vCPUs (Intel Xeon).", "Together these used 92 vCPU-seconds."]}}